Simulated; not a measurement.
{"material": "amorphous Si₆₅P₁₅Ca₁₀Y₁₀ oxide", "nominal_atomic_percent": {"Ca": 3.42, "O": 65.81, "P": 5.13, "Si": 22.22, "Y": 3.42}, "how_its_cells_were_made": "The learned potential PET-MAD-S 1.6 cooled 6 melts of about 100 atoms (starting temperature 3900 to 4300 K) at 85 to 95 K/ps, with its pressure corrected to DFT's, to 45% of their starting temperature, and then to 300 K in a few ps. VASP, in r²SCAN+rVV10 without spin, then relaxed each glass's atoms and volume at 0 K. Springs kept the hot anions from pairing. So fast a quench leaves more disorder than a real glass has, and the composition may really crystallise or unmix.", "cell": "Number 2 of 6. One cell's values scatter about the glass's.", "atoms_in_the_cell": {"Ca": 3, "O": 64, "P": 5, "Si": 22, "Y": 3}, "structure": {"method": "A learned potential's quench, last relaxed in r²SCAN+rVV10 by our DFT code.", "cubic_cell_side_angstrom": 11.331, "positions_angstrom": {"Ca": [[7.37, 4.32, 1.67], [0.59, 6.83, 7.65], [6.88, 2.76, 9.82]], "O": [[4.15, 9.33, 10.4], [4.66, 10.46, 4.23], [1.45, 2.25, 3.36], [2.59, 10.01, 6.37], [10.52, 8.41, 8.2], [0.9, 0.92, 0.29], [8.08, 3.87, 3.67], [4.09, 3.71, 2.19], [4.82, 7.41, 0.58], [3.24, 2.14, 0.24], [10.98, 7.89, 10.85], [2.41, 4.62, 4.03], [1.33, 0.32, 5.0], [1.46, 9.6, 0.49], [7.98, 0.06, 11.19], [9.44, 6.45, 9.38], [8.82, 9.11, 10.14], [6.37, 6.28, 2.2], [6.17, 7.93, 9.87], [8.34, 4.27, 9.23], [9.06, 8.2, 5.64], [9.04, 10.48, 4.38], [6.05, 9.6, 0.53], [6.51, 10.12, 8.47], [3.85, 6.31, 2.53], [6.8, 3.82, 6.01], [9.99, 0.07, 9.42], [4.66, 0.1, 7.53], [1.66, 8.5, 9.33], [1.27, 2.77, 9.78], [10.53, 1.75, 7.43], [5.99, 1.02, 1.36], [11.27, 4.22, 7.9], [6.63, 8.9, 5.07], [7.98, 2.53, 0.48], [5.52, 0.68, 9.79], [1.42, 5.42, 9.55], [4.27, 7.86, 5.16], [4.66, 8.36, 7.7], [2.7, 0.39, 9.83], [10.31, 10.5, 0.54], [7.16, 6.32, 5.25], [2.84, 4.68, 0.11], [5.05, 5.87, 6.71], [5.16, 8.41, 2.81], [5.09, 4.85, 4.32], [3.8, 6.25, 9.64], [9.42, 3.66, 6.01], [8.04, 1.6, 5.0], [3.23, 2.48, 5.31], [10.41, 1.31, 4.0], [2.05, 6.99, 0.07], [9.43, 10.69, 6.9], [0.69, 3.27, 5.67], [0.7, 11.08, 2.54], [5.4, 3.76, 11.21], [10.53, 4.4, 10.44], [2.53, 6.93, 6.88], [11.3, 9.46, 5.48], [0.62, 10.98, 7.57], [6.96, 1.24, 7.89], [8.54, 5.49, 0.18], [8.38, 0.71, 2.43], [7.24, 7.8, 7.43]], "P": [[2.66, 5.88, 10.47], [5.95, 0.27, 8.38], [5.14, 7.06, 2.1], [5.35, 8.6, 11.01], [9.1, 5.14, 10.19]], "Si": [[9.67, 9.69, 5.63], [7.58, 1.12, 1.08], [0.43, 4.1, 9.45], [4.05, 7.17, 6.63], [1.08, 10.44, 6.09], [3.84, 4.84, 3.32], [0.48, 10.84, 0.95], [7.52, 7.77, 5.82], [1.96, 3.17, 4.64], [5.16, 8.96, 4.37], [1.2, 8.29, 10.84], [8.89, 0.71, 3.94], [6.03, 5.18, 5.6], [8.09, 3.26, 5.11], [9.24, 10.6, 10.65], [0.59, 0.92, 3.65], [4.01, 3.59, 0.57], [1.99, 1.58, 10.62], [10.41, 0.2, 7.87], [10.77, 3.18, 6.7], [6.16, 8.53, 8.34], [9.91, 8.02, 9.6]], "Y": [[4.57, 0.05, 0.26], [3.79, 0.47, 5.55], [2.95, 9.95, 8.56]]}}, "density": {"method": "The volume that VASP's r²SCAN+rVV10 gave after the learned potential's quench.", "known_error": "It was 4% from the measured density (root mean square) in 45 oxide glasses and dense films.", "g_per_cm3": 2.49}, "thermal_conductivity": {"method": "Calculated by the harmonic theory of Allen and Feldman, in r²SCAN+rVV10 without spin, by our plane-wave PAW DFT code. That relaxed the cell's atoms again at its volume, to 0.003 eV/Å, and found its force constants by perturbation theory, at 500 eV and Γ. They were interpolated to 4×4×4 wavevectors, with the long-ranged forces of the Born charges. A mode's diffusivity sums its couplings to the others by the heat flux, and we gave that sum's delta function a Gaussian's standard deviation of 1.5 meV, which is four spacings of the lower half of the modes. The modes have Bose–Einstein statistics, and the structure is frozen at every temperature. Anharmonicity, the long free paths of sound waves, any electrons' heat and a film's interfaces are left out.", "known_error": "It usually reads low, and it failed its check on films. For about 55 bulk oxide glasses at room temperature, it gave a median 0.8 of the measured value, and 0.65 to 1.1 for eight in ten. About a quarter of those were measured as diffusivities, which we multiplied by our own heat capacities. For 19 oxide and nitride films the median was 0.8 too, but that range was 0.5 to 1.6, and it predicted the changes between one laboratory's films no better than assuming none. In–Zn and In–Ga–Zn oxides read 0.45 to 0.75, and no oxide of Hf or Zr could be checked. Other temperatures are nearly unchecked, and the cold values can be much lower still, as Si₃N₄'s was at 100 K.", "at_300_k_w_per_m_k": 0.707, "along_x_y_and_z_at_300_k_w_per_m_k": [0.557, 0.749, 0.813], "by_temperature_w_per_m_k": {"100 K": 0.376, "150 K": 0.504, "200 K": 0.593, "250 K": 0.657, "300 K": 0.707, "400 K": 0.776, "500 K": 0.822, "600 K": 0.852}}, "dielectric_response": {"method": "Perturbation theory in r²SCAN+rVV10 by our DFT code, on a shifted 2×2×2 mesh, with the ions' part from the harmonic modes at Γ. One soft mode can dominate that part in a cell.", "known_error": "These weren't themselves checked against measurements. In 356 oxide cells both constants were a median 2% above those of a method in VASP, whose static constant erred by about 25% against measured oxides. That one was 1.6 to 1.8 times too high for five of nine films with much La or Zr, and only 0.4 to 0.6 of the four highest measured constants, those of Nb₂O₅, SrTa₂O₆, LaLuO₃ and a bismuth borate.", "electronic_dielectric_constant": 2.3, "static_dielectric_constant": 4.98, "mean_born_charges_e": {"Ca": 2.34, "O": -1.64, "P": 3.42, "Si": 3.22, "Y": 3.37}}, "run_times": ["r²SCAN+rVV10 relaxation, perturbation theory with a field and Allen–Feldman sums in our DFT code (97 atoms): 439 s on 16 vCPUs (AMD EPYC)."]}